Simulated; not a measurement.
{"formula": "Y3Mg3Ir2Pt", "space_group": "P-62m", "property": "surface energy and work function", "of": {"face": "(1 1 -2 0)", "terminations": ["2 Mg, with Ir2Pt at 0.90 Å beneath it as cut", "Mg, with 2 Y at 0.29 Å beneath it as cut"]}, "method": {"name": "r²SCAN on a slab", "program": "dft", "known_error": "In our r²SCAN tests, work functions were 0.2 eV too low on average and up to 0.7 (37 faces of 16 crystals), and five elements' mean surface energies within 21% of measurement; compounds' are untested."}, "notes": ["The surface stress is rough: in our test on one face of a metal, it went from 0.8 to 1.9 N/m with the mesh and the thickness.", "The cut breaks 19.6 Y–Mg (3.20 to 3.31 Å), 7.8 Mg–Ir (2.80 Å), 7.8 Y–Ir (2.98 Å) and 2.0 Y–Pt (3.02 Å) bonds per nm², for the two new faces together.", "The slab's two sides differ, so its energy and stress are their means, and any pair of numbers is in the order of the terminations.", "The slab is bare and stoichiometric. A learned potential (PET-OMat) chose its cut and starting positions, from which r²SCAN relaxed it, with its middle held. A reconstruction may have been missed, and no other thickness was tried.", "The values leave out spin–orbit coupling."], "structure": {"cell": {"a": 7.299, "c": 4.031}, "sites": [["Y", "3f", 0.4132, 0, 0], ["Mg", "3g", 0.7533, 0, 0.5], ["Ir", "2d", "1/3", "2/3", 0.5], ["Pt", "1a", 0, 0, 0]], "relaxed_in": "r²SCAN", "starting_structure": "a calculated one from the Open Quantum Materials Database", "slab": {"atoms": 27, "thickness_A": 10.9, "surface_cell": {"a": 4.03, "b": 12.64, "gamma": 90.0}}}, "values": {"mean_surface_energy_J_per_m2": 1.2, "work_function_eV": [3.62, 3.03], "mean_tensile_surface_stress_averaged_over_directions_N_per_m": 1.9, "outer_atoms_move_out_from_slab_middle_A": [{"Mg": 0.03}, {"Mg": 0.05}]}, "ground_state": {"method": "r²SCAN", "program": "dft", "energy_above_hull_meV_per_atom": 0, "magnetic_order": "none"}, "notes_on_the_results": {"notes": ["Another cut of this face gives 1.23 J/m², as the mean of its two sides."]}, "run_times": {"this_property": ["The learned potential PET-OMat, first guess at the structure, which DFT may not use (9 atoms): 9 s on 4 vCPUs (AMD EPYC).", "The learned potential PET-OMat, screening and relaxations of candidate slabs, 3 runs (at most 112 atoms): from 17 s (1 face) to 4.2 min (11 faces) on 16 vCPUs (AMD EPYC), summing to 5.2 min.", "r²SCAN relaxation in a fixed cell, 4 runs (cell with vacuum): from 22 s (18 atoms, 45 k-points, 4 steps) to 5.4 min (54 atoms, 18 k-points, 5 steps) on 16 vCPUs, summing to 7.0 min.", "r²SCAN single point, 5 runs: from 23 s (18 atoms, 112 k-points, cell with vacuum) to 2.1 min (54 atoms, 42 k-points, cell with vacuum) on 16 vCPUs (AMD EPYC), summing to 4.2 min.", "r²SCAN single point, 3 runs (9 atoms): from 53 s (1,088 k-points) to 3.9 min (1,260 k-points) on 4 vCPUs (Intel Xeon), summing to 8.6 min.", "Together these used 5.0 vCPU-hours.", "These runs were for 4 cuts of its faces together."]}}